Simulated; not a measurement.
{"formula": "NiRhIr4", "space_group": "P4/mmm", "property": "orbital make-up of the electronic states", "method": {"name": "r²SCAN, with Löwdin's projections of the states", "program": "our DFT code", "known_error": "In our tests on 61 crystals, our DFT code and VASP agreed within 0.05 eV on a centre and 1 point on a share nine times in ten, but another choice of orbitals often changes a share by 10 to 60% of itself, and typically moves a centre by 0.1 eV, or by 0.3 for an early metal's d and 0.7 for a metal's p."}, "notes": ["Our DFT code projects the states on free atoms' orbitals, made orthogonal by Löwdin's method, and our own script averages over energy, so counts and shares are approximate.", "A shell's centre is the mean energy of the middle 80% of its filled states, over all its element's atoms, and its marks are the means around their 10% and 90% points. Its count includes its share of the bonds, so a formally empty shell has one too.", "Energies are from the Fermi level, and states are counted down to −12 eV. A shell may have gaps between its marks, so its centre is a mean and needn't be a level. Weight in a distant band can pull a mark far out, and the centre too.", "Densities of states are of both spins, and are converged to about 5%, except beside narrow peaks and in dips. Those at the Fermi level are averaged over about 0.1 eV, so beside a steep edge they take in its tail.", "The rest of the states lies in shells that aren't named, such as most elements' outer s, or in no orbital, as between the atoms. Most metals' empty p shells aren't projected on, so their neighbours' counts and shares take in part of that weight.", "These states are calculated without spin–orbit coupling, which would split Ir 5d."], "values": {"filled_shells": {"Ni 3d": {"electrons_per_atom": 8.8, "centre_eV": -2.0, "lower_mark_eV": -4.3, "upper_mark_eV": -0.5}, "Rh 4d": {"electrons_per_atom": 8.2, "centre_eV": -3.29, "lower_mark_eV": -6.1, "upper_mark_eV": -0.9}, "Ir 5d": {"electrons_per_atom": 7.8, "centre_eV": -3.91, "lower_mark_eV": -6.8, "upper_mark_eV": -0.9}}, "states_at_the_fermi_level_per_eV_per_atom": 0.96, "mean_states_per_eV_per_atom_in_ranges_from_the_fermi_level": {"−1.5 to 0 eV": 1.19, "−0.3 to 0 eV": 1.01, "0 to 0.3 eV": 1.01, "0 to 1.5 eV": 0.99}, "shares_at_the_fermi_level_percent": {"Ir 5d": 63, "Ni 3d": 16, "Rh 4d": 15, "the rest": 6}, "states_at_the_fermi_level_per_eV_per_atom_of_its_element": {"Ni 3d": 0.93, "Rh 4d": 0.85, "Ir 5d": 0.91}}, "structure": {"cell": {"a": 2.701, "c": 11.131}, "sites": [["Ni", "1a", 0, 0, 0], ["Rh", "1d", 0.5, 0.5, 0.5], ["Ir", "2g", 0, 0, 0.3258], ["Ir", "2h", 0.5, 0.5, 0.157]], "relaxed_in": "r²SCAN", "starting_structure": "a calculated one from the Alexandria database"}, "ground_state": {"method": "r²SCAN", "program": "our DFT code", "energy_above_hull_meV_per_atom": 30, "magnetic_order": "none"}, "notes_on_the_results": {"notes": ["Within 1.5 eV of the Fermi level the density of states, per eV and atom and averaged over about 0.1 eV, is highest (1.56) at the lower end of that range. Within 1.5 eV of the Fermi level it is lowest (0.35) at the upper end of that range."]}, "run_times": {"this_property": ["Our DFT code, r²SCAN single point with density of states (6 atoms, 676 k-points, 3,456-point k-mesh for the density of states): 34 s on 4 vCPUs (AMD EPYC)."]}}